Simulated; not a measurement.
{"formula": "V2RhAu", "space_group": "P4/mmm", "property": "magnetocrystalline anisotropy and orbital moments", "method": {"name": "r²SCAN with spin–orbit coupling, in the projected form, by second variation, summed by tetrahedra, without the spins' canting", "program": "dft", "known_error": "On 20 ferromagnetic metals in our tests, given their measured structures and orders, it had the measured easy direction for 16 and the anisotropy constant within a factor of two for 10, but another order can reverse its sign. r²SCAN has no unique form for spins that can tilt. On 60 random magnets with small cells, in the DFT code but with smearing, older PAW data and coarser k-meshes, the spin–orbit part in its multicollinear form, which we trust less, differed from the projected form's by a median of 21%, and had the other sign for 6."}, "notes": ["In the calculated order, spins are opposed in all of the V–V pairs at 2.72 Å and in none at 3.85 Å. The real crystal's pattern can be another.", "With so heavy an element, second variation can be a third off a self-consistent result.", "The anisotropy is for 0 K, and includes the dipolar energy. We haven't tested the orbital moments against measurements.", "The remaining notes are on the crystal's structure and ground state.", "r²SCAN can give a metal moments that are too large, or that the real one lacks, and can choose the wrong order."], "structure": {"cell": {"a": 3.851, "c": 3.897}, "sites": [["V", "2e", 0, 0.5, 0.5], ["Rh", "1a", 0, 0, 0], ["Au", "1c", 0.5, 0.5, 0]], "relaxed_in": "r²SCAN", "starting_structure": "a calculated one from the Alexandria database"}, "values": {"anisotropy_constant_MJ_per_m3": -1.35, "anisotropy_energy_meV_per_magnetic_atom": -0.24, "easy_plane_at_right_angles_to": "c", "direction_is_clear_of_the_k_point_error": true, "orbital_moments_μB": {"spins along c": {"V": -0.01}, "spins along a": {"V": -0.005}}}, "ground_state": {"method": "r²SCAN", "program": "dft", "energy_above_hull_meV_per_atom": 78, "magnetic_order": "antiferromagnetic"}, "notes_on_the_results": {"notes": ["Spin–orbit coupling is added to the collinear state by second variation. In r²SCAN the spin moments within atomic spheres are V ±1.33 μB.", "The spins lie in the plane at right angles to c. Along c they cost 0.244 meV per magnetic atom more, so K = −1.35 MJ/m³, to within about 0.05 from the k-points and how they are summed.", "In meV per magnetic atom, the energy along a less that along c is made of −0.243 from spin–orbit coupling in second variation with smearing, −0.014 from removing the smearing and +0.013 from the dipolar fields between the atoms (without a sample's shape). Half the change in each element's spin–orbit energy is V +0.036, Rh −0.085, Au −0.181. That splits what two elements cause together equally between them, and would add up to the first part if second order were exact.", "Orbital moments are means over a site's atoms, projected on orthogonalised (Löwdin) atomic orbitals, in second variation, and positive where parallel to the atom's spin.", "The dipolar part is summed over the spin density of the run without spin–orbit coupling. It leaves out each atom's field on itself, taking an atom to be all the points that lie nearest to it.", "In its projected form, r²SCAN sees the spin density only along the direction that is being tested, so a tilt of the spins away from that direction has no exchange field. Symmetry lets the spins cant when they lie along some of these directions. The projected form leaves out the energy of that canting, which can exceed the whole anisotropy, and reverse its sign.", "The finest k-mesh has 18,522 points. The directions' energies are summed on it by tetrahedra, which have no smearing but converge more slowly with the k-mesh. The density, the spin and orbital moments and the elements' shares have a Gaussian smearing of 0.1 eV. The PAW data and the cutoff, of 495 eV, are the defaults of the DFT code."]}, "run_times": {"this_property": ["r²SCAN single point (4 atoms, 686 k-points, spin-polarised): 12 s on 4 vCPUs (Intel Xeon).", "NumPy and SciPy, dipolar sum over the spin density: 1 s on 4 vCPUs (Intel Xeon).", "r²SCAN single point with force-theorem magnetic anisotropy, continued from the converged state, 2 runs (4 atoms, 686 k-points, spin-polarised): 99 s (5,488-point k-mesh for the non-self-consistent bands) and 3.1 min (18,522-point k-mesh for the non-self-consistent bands) on 4 vCPUs (Intel Xeon).", "Together these used 20 vCPU-minutes."]}}